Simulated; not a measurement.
{"formula": "C20H22N2O10", "space_group": "P-1", "property": "band gap", "method": {"name": "HSE06, without phonons or spin–orbit coupling, but for the values that name the coupling", "program": "dft", "known_error": ""}, "notes": ["Coordinates of k are in the reciprocal axes of the conventional cell."], "caution": "The crystal's structure or ground state is in some doubt; see the notes after the results.", "values": {"band_gap_eV": 3.15, "gap_type": "indirect", "valence_top_at": "zone-boundary point k = (0, 0.5, 0.5)", "conduction_bottom_at": "zone-boundary point k = (0.5, 0, 0)", "least_direct_gap_eV": 3.23, "least_direct_gap_at": "zone-boundary point k = (0.5, 0, 0)", "band_gap_with_spin_orbit_eV": 3.15}, "structure": {"cell": {"a": 5.97, "b": 8.72, "c": 9.649, "alpha": 68.91, "beta": 79.18, "gamma": 84.53}, "sites": [["C", "2i", -0.0063, 0.3824, 0.3129], ["C", "2i", 0.0553, 0.3777, 0.5762], ["C", "2i", 0.0862, 0.5592, 0.5554], ["C", "2i", 0.0752, 0.9625, 0.0467], ["C", "2i", 0.2633, 0.8549, 1.0156], ["C", "2i", 0.2945, 0.8032, 0.8912], ["C", "2i", 0.2755, 0.2908, 0.5421], ["C", "2i", 0.3858, 0.2905, 0.9189], ["C", "2i", 0.4865, 0.7113, 0.8646], ["C", "2i", 0.4254, 0.8026, 0.1126], ["H", "2i", 0.0423, 0.6924, 0.3158], ["H", "2i", 0.0623, 0.9823, 0.1529], ["H", "2i", 0.1733, 0.8331, 0.814], ["H", "2i", 0.1776, 0.8815, 0.4931], ["H", "2i", 0.2007, 0.058, 0.3732], ["H", "2i", 0.2635, 0.5943, 0.5132], ["H", "2i", 0.2517, 0.3337, 0.8511], ["H", "2i", 0.2111, 0.3969, 0.0752], ["H", "2i", 0.5238, 0.6712, 0.7683], ["H", "2i", 0.4042, 0.8382, 0.2109], ["H", "2i", 0.4625, 0.0976, 0.6136], ["O", "2i", 0.0063, 0.2277, 0.3458], ["O", "2i", 0.0379, 0.4853, 0.1817], ["O", "2i", 0.2727, 0.948, 0.3989], ["O", "2i", 0.3025, 0.1414, 0.64], ["O", "2i", 0.4199, 0.3556, 0.433], ["N", "2i", 0.3582, 0.3318, 0.0424]], "relaxed_in": "r²SCAN+rVV10", "starting_structure": "a measured one from the Crystallography Open Database"}, "ground_state": {"method": "r²SCAN+rVV10", "program": "dft", "energy_above_hull_meV_per_atom": 184, "band_gap_eV": 2.16, "magnetic_order": "none"}, "notes_on_the_results": {"notes": ["Spin–orbit coupling doesn't change the gap in r²SCAN on this structure, and so is taken not to change HSE06's.", "The remaining notes are on the crystal's structure and ground state.", "The crystal's relaxation moved far from the starting structure.", "Its volume ends 9% smaller and its cell's b ends 7% shorter than in the measured structure from which it began. The calculation leaves out thermal and zero-point expansion."]}, "run_times": {"this_property": ["HSE06 single point with band energies (54 atoms, 24 k-points, bands at 5 k-points): 19 s on 32 vCPUs (AMD EPYC).", "r²SCAN single point, 2 runs (54 atoms): 11 s (24 k-points) and 18 s (96 k-points) on 16 vCPUs (AMD EPYC).", "r²SCAN single point with band energies, 3 runs (54 atoms, 24 k-points): from 9 s (bands at 15 k-points) to 21 s (bands at 85 k-points) on 16 vCPUs (AMD EPYC), summing to 45 s.", "r²SCAN+SOC single point with band energies (54 atoms, 24 k-points, with a search for the band edges over many further k-points): 26 s on 16 vCPUs (AMD EPYC).", "Together these used 37 vCPU-minutes.", "Of these, the runs added for a study of the band edges with spin–orbit coupling (methods run: r²SCAN, r²SCAN+SOC) used 27 vCPU-minutes.", "A calculation may also rest on runs that weren't added for it."]}}